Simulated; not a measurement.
{"material": "amorphous SiO₂/largely crystalline HfO₂ with an oxide layer of 75% P and 25% Zr", "family": "dipole layers between amorphous silica and largely crystalline hafnia", "design": {"dopant": "Zr", "codopant": "P", "share": 75}, "added_cations_1e14_per_cm2": {"P": 5.44, "Zr": 1.81}, "method": "Learned potentials made this structure. NEP89 quenched the two films, and PET-MAD relaxed them, and then, with every mass set to 25 u, melted the middle of the stack at 5000 K, held it at 3200 K for 4.5 ps, cooled it to 1400 K in 9 ps and then to 100 K, and relaxed it. r²SCAN at 500 eV (PAW, Γ point, dipole correction) then relaxed it for up to 12 steps, towards 0.12 eV/Å. Atoms tagged 0 stayed where the potentials put them, and those tagged 2 moved as one body. The undoped stacks' and crystalline oxides' values were calculated beforehand in the DFT code, with the same PAW files. A threshold shift is the vacuum step of a blank, which is the same stack with a layer of HfO₂, less this stack's. In trials with P alone, no chain of bonds joined the silica to the hafnia in 3 of 16 cells. The shift of such a cell is that of two separate faces with the oxide between them, and not of a bonded gate stack.", "check_against_measurements": "This method missed its check: for six elements, differences between mean shifts were 0.32 V off, where 0.25 was allowed and predicting no change gives 0.44. That supports a large change's direction, and not its size. The other quantities are unchecked. No measured shift was compared for P. No measured shift was compared for Zr.", "limits": "There is no silicon channel, gate metal or fixed charge, and the layer was put at the interface by hand. The potentials have no explicit long-range electrostatics. PET-MAD's energies favour large dipoles more than r²SCAN's do, so it probably exaggerates differences between layers. The slab's free faces can set its gap. The melt's height is fixed by an assumed volume for each oxide, which the added thickness mostly repeats.", "note": "This is one small glass. Its step scatters from glass to glass by 0.6 to 1.2 V, depending on the layer, so only the mean of many is a prediction. A state's shares are as the DFT code divides it among the atoms, and another division would give other shares.", "zero_of_the_shifts": "The blank only adds HfO₂ to HfO₂, which should shift nothing, yet its vacuum step lies 0.26 ± 0.05 V from that of the stack with no layer, for an unknown cause. So the zero of these shifts is unsure by about that much, and those from the blank were mostly more negative than the measured ones.", "threshold_shift_of_all_cells_V": {"mean": -0.471, "standard_error": 0.108, "cells": 128, "mean_from_the_stack_with_no_layer": -0.206}, "r2SCAN": {"vacuum_step_hafnia_less_silica_eV": -1.359, "slab_gap_eV": 4.389, "highest_filled_state_shares": {"Si": 0.07, "O": 0.93, "Hf": 0.0, "P": 0.0, "Zr": 0.0}, "lowest_empty_state_shares": {"Si": 0.0, "O": 0.4, "Hf": 0.59, "P": 0.0, "Zr": 0.01}, "threshold_shift_V": -0.06, "largest_force_left_eV_per_angstrom": 0.613, "dopants": {"P": {"effective_coordination_number": 3.91, "oxygen_bond_angstrom": 1.534, "share_of_its_oxygens_on_Si": 0.27, "share_of_its_oxygens_on_Hf": 0.36}, "Zr": {"effective_coordination_number": 5.28, "oxygen_bond_angstrom": 2.058, "share_of_its_oxygens_on_Si": 0.09, "share_of_its_oxygens_on_Hf": 0.45}}, "Si_O_Si_bridges": 44, "oxygens_on_one_Si": 8, "O_O_bonds": 0}, "structure_from_the_learned_potentials": {"cell_angstrom": [10.5, 10.5, 30.0], "elements": "Si O O Si Si Si Si O O Si Si O Si O O O O O O Si O O Si O O O O Si O Si O Si O O O O O O Si O O O Si O Si O Si Si O Si O Si Si O O Si O O O O O O O Si O Si O O O O O O O O O Hf Hf Hf O O O Hf O Hf O Hf O Hf Hf Hf O O O Hf O O Hf Hf O O Hf Hf O O O Hf O O Hf O O Hf O O O O O Hf Hf O O Hf O O Hf O O Hf Hf O O O O O O O O O O O Hf O O O P O O O O O O O P O O Zr O O O O O Zr P P O P P O O O O", "tags": "000110000011010101110110011001011111011101001111100011011110010010101010121212222212222122112112112121211122111211212122112212222111211211211122111111111111111111111111111", "positions_angstrom": [[0.76, 0.581, 5.969], [4.452, 4.374, 8.135], [8.65, 3.185, 6.858], [4.588, 3.61, 12.132], [10.106, 5.69, 9.832], [4.683, 7.5, 6.669], [5.706, 1.906, 6.062], [0.191, 9.733, 6.676], [2.17, 0.05, 5.317], [8.631, 1.666, 6.269], [6.262, 7.1, 10.666], [4.705, 7.008, 10.325], [9.533, 9.768, 7.818], [2.695, 2.271, 18.713], [4.379, 6.017, 6.056], [10.471, 6.974, 9.123], [1.183, 1.844, 6.894], [2.696, 10.399, 11.784], [10.052, 5.545, 11.413], [10.076, 1.919, 12.85], [5.341, 3.475, 5.797], [5.869, 10.169, 9.257], [5.517, 6.1, 13.349], [3.704, 10.429, 7.572], [3.813, 7.754, 8.024], [5.444, 0.302, 11.712], [8.3, 4.467, 13.075], [9.352, 4.511, 7.462], [2.787, 3.875, 6.158], [9.843, 4.765, 12.806], [4.206, 8.718, 5.678], [7.426, 3.127, 13.463], [10.199, 10.14, 9.227], [10.466, 5.669, 13.984], [8.49, 1.938, 13.227], [8.108, 0.023, 10.824], [7.197, 1.58, 5.519], [6.649, 8.547, 11.203], [3.284, 4.322, 9.261], [6.44, 6.196, 12.025], [8.646, 0.603, 7.512], [4.096, 3.994, 10.63], [1.56, 3.396, 7.106], [2.054, 3.38, 8.651], [3.323, 7.262, 9.522], [1.862, 6.472, 15.389], [1.75, 9.044, 11.739], [3.928, 0.887, 11.463], [2.403, 8.21, 10.467], [7.62, 7.162, 7.817], [9.89, 1.242, 5.276], [4.726, 0.668, 8.602], [6.543, 10.077, 10.744], [3.76, 2.231, 12.384], [8.622, 8.436, 7.814], [9.743, 10.398, 10.738], [7.18, 6.733, 9.366], [3.909, 1.282, 9.86], [4.37, 4.982, 13.037], [9.582, 4.357, 9.058], [0.354, 4.46, 6.827], [4.418, 1.084, 16.28], [4.675, 0.869, 5.342], [4.265, 4.461, 6.511], [10.259, 1.295, 11.386], [3.661, 10.243, 5.947], [2.605, 5.795, 9.43], [8.454, 5.859, 7.233], [1.723, 8.427, 13.227], [5.608, 1.663, 7.679], [6.148, 3.217, 12.459], [6.298, 7.531, 6.93], [10.034, 7.052, 18.872], [6.612, 1.445, 24.722], [10.231, 8.419, 21.047], [5.174, 1.444, 23.196], [3.695, 3.069, 20.489], [10.429, 4.939, 23.192], [6.286, 10.193, 22.909], [9.057, 4.938, 24.66], [3.76, 6.699, 22.716], [10.424, 1.444, 23.193], [7.093, 3.419, 15.068], [5.171, 8.445, 23.202], [3.758, 10.197, 22.714], [7.759, 10.192, 24.294], [9.018, 3.184, 22.708], [3.302, 6.321, 20.656], [7.762, 6.692, 24.294], [7.762, 3.189, 24.292], [5.029, 7.638, 13.779], [2.301, 4.642, 17.351], [3.801, 8.449, 24.674], [0.286, 5.081, 18.438], [10.097, 5.08, 21.124], [9.012, 6.694, 22.709], [3.71, 10.252, 20.609], [8.995, 10.059, 20.586], [1.36, 8.444, 24.721], [2.403, 4.583, 20.707], [2.509, 6.694, 24.298], [9.2, 3.334, 20.54], [6.295, 3.192, 22.901], [2.302, 1.39, 21.03], [10.35, 10.122, 19.107], [3.027, 6.512, 17.32], [1.046, 3.192, 22.901], [6.618, 4.94, 24.722], [1.099, 1.278, 19.474], [6.963, 6.286, 19.955], [0.192, 3.126, 19.1], [2.511, 3.192, 24.295], [5.295, 10.109, 18.948], [1.86, 6.411, 19.058], [1.038, 6.694, 22.908], [4.978, 8.541, 21.07], [1.036, 10.195, 22.908], [8.921, 6.718, 20.485], [2.507, 10.195, 24.298], [9.053, 8.444, 24.664], [2.374, 10.177, 19.09], [6.022, 7.969, 19.504], [3.802, 1.444, 24.67], [3.767, 3.19, 22.712], [6.461, 4.469, 19.214], [6.287, 6.695, 22.91], [1.365, 4.941, 24.721], [10.423, 8.444, 23.194], [5.178, 4.941, 23.197], [7.72, 8.515, 20.573], [8.784, 4.835, 19.084], [7.296, 3.074, 20.242], [9.008, 10.194, 22.707], [4.975, 4.847, 20.949], [2.486, 8.263, 20.716], [6.613, 8.443, 24.724], [4.43, 6.741, 18.899], [9.991, 1.423, 20.989], [1.36, 1.447, 24.722], [7.667, 0.492, 19.256], [1.151, 8.466, 19.225], [6.322, 5.693, 14.722], [3.806, 4.943, 24.666], [9.052, 1.439, 24.667], [6.222, 4.502, 15.75], [1.935, 8.194, 17.257], [0.433, 1.147, 13.998], [9.966, 2.104, 16.203], [5.793, 9.418, 15.52], [4.787, 3.507, 18.661], [6.241, 1.12, 14.464], [6.761, 4.866, 17.105], [6.699, 10.328, 18.3], [0.937, 0.019, 16.058], [4.765, 4.068, 15.83], [1.461, 8.797, 15.202], [4.631, 7.298, 16.216], [10.227, 7.662, 15.41], [0.14, 9.301, 11.527], [4.863, 1.401, 21.058], [7.082, 8.881, 17.961], [3.414, 2.919, 17.005], [0.631, 1.471, 15.571], [0.321, 6.256, 15.358], [0.193, 3.41, 12.774], [4.705, 8.36, 15.138], [5.708, 0.564, 15.701], [1.95, 2.263, 15.72], [6.714, 0.678, 16.979], [10.324, 5.356, 16.477], [3.464, 9.177, 15.001]]}, "structure_after_r2SCAN": {"cell_angstrom": [10.5, 10.5, 30.0], "elements": "Si O O Si Si Si Si O O Si Si O Si O O O O O O Si O O Si O O O O Si O Si O Si O O O O O O Si O O O Si O Si O Si Si O Si O Si Si O O Si O O O O O O O Si O Si O O O O O O O O O Hf Hf Hf O O O Hf O Hf O Hf O Hf Hf Hf O O O Hf O O Hf Hf O O Hf Hf O O O Hf O O Hf O O Hf O O O O O Hf Hf O O Hf O O Hf O O Hf Hf O O O O O O O O O O O Hf O O O P O O O O O O O P O O Zr O O O O O Zr P P O P P O O O O", "tags": "000110000011010101110110011001011111011101001111100011011110010010101010121212222212222122112112112121211122111211212122112212222111211211211122111111111111111111111111111", "positions_angstrom": [[0.76, 0.581, 5.969], [4.452, 4.374, 8.135], [8.65, 3.185, 6.858], [4.685, 3.445, 12.044], [9.911, 5.719, 9.874], [4.683, 7.5, 6.669], [5.706, 1.906, 6.062], [0.191, 9.733, 6.676], [2.17, 0.05, 5.317], [8.631, 1.666, 6.269], [6.284, 7.072, 10.614], [4.71, 7.046, 10.347], [9.533, 9.768, 7.818], [3.009, 1.829, 18.286], [4.379, 6.017, 6.056], [10.482, 6.954, 9.199], [1.183, 1.844, 6.894], [2.707, 10.312, 11.8], [9.554, 5.59, 11.411], [10.206, 1.958, 12.62], [5.341, 3.475, 5.797], [5.876, 10.158, 9.238], [5.639, 5.974, 13.186], [3.704, 10.429, 7.572], [3.813, 7.754, 8.024], [5.435, 0.163, 11.707], [8.195, 4.196, 13.217], [9.352, 4.511, 7.462], [2.787, 3.875, 6.158], [9.631, 4.708, 12.769], [4.206, 8.718, 5.678], [7.371, 2.73, 13.434], [10.23, 10.07, 9.209], [10.29, 5.7, 13.85], [8.675, 1.804, 13.105], [8.12, 0.028, 10.785], [7.197, 1.58, 5.519], [6.746, 8.495, 11.156], [3.288, 4.302, 9.26], [6.551, 6.058, 11.868], [8.646, 0.603, 7.512], [4.106, 3.905, 10.6], [1.56, 3.396, 7.106], [2.054, 3.38, 8.651], [3.333, 7.253, 9.513], [1.968, 6.104, 15.078], [1.733, 8.988, 11.687], [3.933, 0.784, 11.464], [2.365, 8.219, 10.376], [7.62, 7.162, 7.817], [9.89, 1.242, 5.276], [4.726, 0.668, 8.602], [6.569, 10.027, 10.714], [3.793, 2.127, 12.386], [8.622, 8.436, 7.814], [9.758, 10.411, 10.691], [7.182, 6.68, 9.323], [3.908, 1.229, 9.876], [4.553, 4.783, 13.006], [9.582, 4.357, 9.058], [0.354, 4.46, 6.827], [4.792, 1.006, 15.775], [4.675, 0.869, 5.342], [4.265, 4.461, 6.511], [10.323, 1.362, 11.136], [3.661, 10.243, 5.947], [2.646, 5.78, 9.453], [8.454, 5.859, 7.233], [1.743, 8.212, 13.1], [5.608, 1.663, 7.679], [6.228, 2.946, 12.247], [6.298, 7.531, 6.93], [10.383, 6.56, 18.518], [6.968, 0.93, 24.279], [10.566, 7.94, 20.631], [5.53, 0.929, 22.753], [4.03, 2.566, 20.072], [10.785, 4.425, 22.749], [6.642, 9.678, 22.466], [9.412, 4.423, 24.217], [4.116, 6.185, 22.274], [10.78, 0.929, 22.75], [6.704, 3.252, 14.939], [5.527, 7.93, 22.759], [4.114, 9.682, 22.271], [8.115, 9.678, 23.851], [9.374, 2.669, 22.266], [3.678, 5.86, 20.205], [8.118, 6.177, 23.851], [8.118, 2.674, 23.849], [5.022, 7.483, 13.498], [2.452, 4.222, 17.038], [4.156, 7.934, 24.231], [0.64, 4.603, 18.125], [10.477, 4.566, 20.664], [9.368, 6.179, 22.267], [4.074, 9.75, 20.177], [9.334, 9.572, 20.14], [1.716, 7.93, 24.278], [2.767, 4.117, 20.22], [2.865, 6.179, 23.856], [9.509, 2.823, 20.118], [6.651, 2.677, 22.458], [2.655, 0.924, 20.607], [10.689, 9.642, 18.678], [3.331, 6.081, 16.866], [1.401, 2.677, 22.458], [6.973, 4.425, 24.279], [1.434, 0.798, 19.067], [7.252, 5.841, 19.619], [0.482, 2.615, 18.685], [2.867, 2.677, 23.852], [5.636, 9.684, 18.479], [2.232, 6.005, 18.636], [1.394, 6.179, 22.465], [5.352, 8.028, 20.578], [1.392, 9.68, 22.465], [9.229, 6.214, 20.078], [2.863, 9.68, 23.855], [9.408, 7.929, 24.222], [2.718, 9.711, 18.7], [6.373, 7.493, 18.976], [4.158, 0.93, 24.227], [4.123, 2.676, 22.27], [6.788, 4.021, 18.896], [6.643, 6.18, 22.468], [1.721, 4.426, 24.278], [10.779, 7.93, 22.751], [5.534, 4.426, 22.754], [8.075, 8.046, 20.018], [9.043, 4.363, 18.744], [7.601, 2.564, 19.865], [9.364, 9.68, 22.264], [5.331, 4.337, 20.531], [2.845, 7.793, 20.337], [6.968, 7.928, 24.281], [4.778, 6.238, 18.448], [10.343, 0.916, 20.568], [1.715, 0.932, 24.28], [8.021, 0.032, 18.791], [1.484, 7.988, 18.87], [6.498, 5.711, 14.566], [4.162, 4.428, 24.223], [9.408, 0.924, 24.224], [6.272, 4.574, 15.609], [2.284, 7.838, 16.91], [0.723, 1.158, 13.618], [10.251, 2.112, 15.762], [5.991, 9.336, 14.928], [5.14, 3.037, 18.238], [6.716, 1.036, 14.114], [7.013, 4.825, 16.884], [7.036, 9.9, 17.836], [1.016, -0.1, 15.69], [4.743, 4.487, 15.882], [1.601, 8.613, 15.076], [4.84, 7.337, 15.973], [10.443, 7.46, 15.497], [0.137, 9.356, 11.555], [5.218, 0.898, 20.616], [7.391, 8.478, 17.405], [3.688, 2.645, 16.667], [0.879, 1.372, 15.192], [0.423, 6.034, 15.207], [0.174, 3.499, 12.554], [4.8, 8.301, 14.816], [6.065, 0.401, 15.286], [2.276, 1.976, 15.364], [7.028, 0.358, 16.565], [10.49, 5.018, 16.241], [3.579, 9.146, 14.729]]}, "run_times": ["melt and quench of 2 cells with the learned potential PET-MAD, 64 runs (171 atoms): 2,041 to 5,690 s each on 4 vCPUs (AMD EPYC, Intel Xeon).", "r²SCAN relaxation, 128 runs (171 atoms): 149 to 889 s each on 16 vCPUs (AMD EPYC, Intel Xeon).", "HSE06 single point, 4 runs (171 atoms): 454 to 640 s each on 16 vCPUs (AMD EPYC, Intel Xeon)."]}